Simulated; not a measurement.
{"material": "amorphous Dy₀.₇Hf₀.₃O₁.₆₅ on 4H-SiC", "family": "amorphous insulators on GaN and silicon carbide", "design": {"channel": "4H-SiC", "host": "Dy", "guest": "Hf", "share": 0.3, "nitrogen": 0}, "what": "one periodic stack of partly crystallised Dy₀.₇Hf₀.₃O₁.₆₅ and 4H-SiC(0001), with two interfaces", "formula": "Dy24Hf10C120H24O68Si120", "method": "Quenched from the melt with the learned potential PET-MAD, and partly relaxed in r²SCAN (our DFT code) with the channel's inner planes held. The barriers use this stack's line-up, HSE06 edges for the channel, and dielectric-dependent PBE0 edges for the vibrating glass. The channel is two mirrored halves, whose backs are capped with hydrogen and face each other across a gap.", "check_against_measurements": {"summary": "Barriers for holes were compared with 18 photoemission values from three groups, mostly of simple oxides on GaN. A change of insulator within one group's values was 0.63 eV off, against 1.03 eV for predicting no change, but among the metal oxides alone it was hardly better than predicting no change. Barriers for electrons failed the same check (1.6 eV off, no better than no change), and oxynitrides, the interface's own dipole and the other properties are unchecked.", "properties": {"barrier for holes": {"bar": "missed, with an error in a change of 0.63 eV, where 0.5 was allowed and predicting no change gives 1.03", "least_change_taken_as_resolved": "0.65 eV"}}, "failed": {"barrier for electrons": "an error in a change of 1.63 eV, against a bar of 0.50 and 1.60 for predicting no change"}}, "known_limit": "Against 12 measured cases on GaN and SiC, ten of this method's conduction edges were within about 0.8 eV, as often high as low. MgO's was about 3 eV too low, and that of an oxide of Al and Ti 1.5 eV too high. So a change in the barrier for electrons between insulators was no better than predicting none. Where our DFT code holds a lanthanide's 4f shell in the core, it uses pslibrary's PAW files with an added f projector. That projector was set by agreement with VASP, so a repeat in VASP isn't wholly independent.", "caveats": ["The learned potential treated Dy as Y. DFT has Dy with its 4f shell in the core, so the edges leave out any 4f levels.", "By our own rule, a cell is partly crystallised if its cations' strongest Bragg peak is over half a perfect crystal's. Glassy ones have 0.15 to 0.4 of it, and some lie between.", "The hybrid's gaps of these glasses can miss those of real films by about 2 eV either way. Silica's is 9.9 eV against a measured 8.9 (Afanas'ev and Stesmans, 2000), and MgO's barriers on GaN are 2.3 eV for holes and 0.1 for electrons, against a measured 1.2 and 2.8 (Supardan and colleagues, 2019)."], "quench_ps": 13.8, "partly_crystallised": true, "strongest_bragg_peak_of_the_cations": 0.548, "barriers_ev": {"electrons": -0.047, "holes": 2.779}, "r2scan_gap_at_one_k_point_ev": 2.293, "largest_force_left_ev_angstrom": 0.089, "structure_from_learned_potential": {"lattice_angstrom": [[9.228, 5.328, 0.0], [-9.228, 5.328, 0.0], [0.0, 0.0, 44.588]], "sites_fractional": [["Si", 0.0021, 0.5037, 0.6151], ["Si", 0.1682, 0.8364, 0.6146], ["Si", 0.9981, 0.9979, 0.6148], ["Si", 0.1637, 0.3304, 0.6144], ["Si", 0.3352, 0.669, 0.6157], ["Si", 0.3279, 0.165, 0.6144], ["Si", 0.5014, 0.4989, 0.6156], ["Si", 0.6666, 0.8295, 0.6168], ["Si", 0.4984, 0.01, 0.6138], ["Si", 0.6754, 0.3374, 0.614], ["Si", 0.8375, 0.6675, 0.6143], ["Si", 0.8231, 0.1559, 0.6143], ["C", 0.1695, 0.6681, 0.601], ["C", 0.3308, 0.0022, 0.5996], ["C", 0.164, 0.1665, 0.6002], ["C", 0.3332, 0.4997, 0.6017], ["C", 0.5014, 0.8373, 0.6025], ["C", 0.5008, 0.3323, 0.6017], ["C", 0.6664, 0.6648, 0.6012], ["C", 0.8305, 0.9943, 0.6007], ["C", 0.6667, 0.1685, 0.5991], ["C", 0.8381, 0.503, 0.5997], ["C", 0.0014, 0.8346, 0.6002], ["C", 0.9961, 0.3306, 0.602], ["Si", 0.1672, 0.6669, 0.5584], ["Si", 0.3327, 0.0005, 0.5578], ["Si", 0.166, 0.1665, 0.558], ["Si", 0.3334, 0.5001, 0.5586], ["Si", 0.5004, 0.8341, 0.559], ["Si", 0.5002, 0.3332, 0.5587], ["Si", 0.6665, 0.6665, 0.5586], ["Si", 0.8324, 0.9983, 0.5584], ["Si", 0.6667, 0.167, 0.5576], ["Si", 0.8343, 0.5006, 0.5579], ["Si", 0.0002, 0.8336, 0.5582], ["Si", 0.999, 0.3328, 0.5587], ["C", 0.1667, 0.5, 0.5441], ["C", 0.3333, 0.8333, 0.5441], ["C", 0.1667, 1.0, 0.5441], ["C", 0.3333, 0.3333, 0.5441], ["C", 0.5, 0.6667, 0.5441], ["C", 0.5, 0.1667, 0.5441], ["C", 0.6667, 0.5, 0.5441], ["C", 0.8333, 0.8333, 0.5441], ["C", 0.6667, 1.0, 0.5441], ["C", 0.8333, 0.3333, 0.5441], ["C", 0.0, 0.6667, 0.5441], ["C", 0.0, 0.1667, 0.5441], ["Si", 0.1667, 0.5, 0.5017], ["Si", 0.3333, 0.8333, 0.5017], ["Si", 0.1667, 1.0, 0.5017], ["Si", 0.3333, 0.3333, 0.5017], ["Si", 0.5, 0.6667, 0.5017], ["Si", 0.5, 0.1667, 0.5017], ["Si", 0.6667, 0.5, 0.5017], ["Si", 0.8333, 0.8333, 0.5017], ["Si", 0.6667, 1.0, 0.5017], ["Si", 0.8333, 0.3333, 0.5017], ["Si", 0.0, 0.6667, 0.5017], ["Si", 0.0, 0.1667, 0.5017], ["C", 0.1667, 0.6667, 0.4875], ["C", 0.3333, 0.0, 0.4875], ["C", 0.1667, 0.1667, 0.4875], ["C", 0.3333, 0.5, 0.4875], ["C", 0.5, 0.8333, 0.4875], ["C", 0.5, 0.3333, 0.4875], ["C", 0.6667, 0.6667, 0.4875], ["C", 0.8333, 0.0, 0.4875], ["C", 0.6667, 0.1667, 0.4875], ["C", 0.8333, 0.5, 0.4875], ["C", 0.0, 0.8333, 0.4875], ["C", 0.0, 0.3333, 0.4875], ["Si", 0.1667, 0.6667, 0.4452], ["Si", 0.3333, 0.0, 0.4452], ["Si", 0.1667, 0.1667, 0.4452], ["Si", 0.3333, 0.5, 0.4452], ["Si", 0.5, 0.8333, 0.4452], ["Si", 0.5, 0.3333, 0.4452], ["Si", 0.6667, 0.6667, 0.4452], ["Si", 0.8333, 0.0, 0.4452], ["Si", 0.6667, 0.1667, 0.4452], ["Si", 0.8333, 0.5, 0.4452], ["Si", 0.0, 0.8333, 0.4452], ["Si", 0.0, 0.3333, 0.4452], ["C", 1.0, 0.5, 0.4312], ["C", 0.1667, 0.8333, 0.4312], ["C", 0.0, 0.0, 0.4312], ["C", 0.1667, 0.3333, 0.4312], ["C", 0.3333, 0.6667, 0.4312], ["C", 0.3333, 0.1667, 0.4312], ["C", 0.5, 0.5, 0.4312], ["C", 0.6667, 0.8333, 0.4312], ["C", 0.5, 1.0, 0.4312], ["C", 0.6667, 0.3333, 0.4312], ["C", 0.8333, 0.6667, 0.4312], ["C", 0.8333, 0.1667, 0.4312], ["Si", 1.0, 0.5, 0.3887], ["Si", 0.1667, 0.8333, 0.3887], ["Si", 0.0, 0.0, 0.3887], ["Si", 0.1667, 0.3333, 0.3887], ["Si", 0.3333, 0.6667, 0.3887], ["Si", 0.3333, 0.1667, 0.3887], ["Si", 0.5, 0.5, 0.3887], ["Si", 0.6667, 0.8333, 0.3887], ["Si", 0.5, 1.0, 0.3887], ["Si", 0.6667, 0.3333, 0.3887], ["Si", 0.8333, 0.6667, 0.3887], ["Si", 0.8333, 0.1667, 0.3887], ["C", 0.1667, 0.6667, 0.3746], ["C", 0.3333, 0.0, 0.3746], ["C", 0.1667, 0.1667, 0.3746], ["C", 0.3333, 0.5, 0.3746], ["C", 0.5, 0.8333, 0.3746], ["C", 0.5, 0.3333, 0.3746], ["C", 0.6667, 0.6667, 0.3746], ["C", 0.8333, 0.0, 0.3746], ["C", 0.6667, 0.1667, 0.3746], ["C", 0.8333, 0.5, 0.3746], ["C", 0.0, 0.8333, 0.3746], ["C", 0.0, 0.3333, 0.3746], ["H", 0.1667, 0.6667, 0.3506], ["H", 0.3333, 0.0, 0.3506], ["H", 0.1667, 0.1667, 0.3506], ["H", 0.3333, 0.5, 0.3506], ["H", 0.5, 0.8333, 0.3506], ["H", 0.5, 0.3333, 0.3506], ["H", 0.6667, 0.6667, 0.3506], ["H", 0.8333, 0.0, 0.3506], ["H", 0.6667, 0.1667, 0.3506], ["H", 0.8333, 0.5, 0.3506], ["H", 0.0, 0.8333, 0.3506], ["H", 0.0, 0.3333, 0.3506], ["Si", 0.0019, 0.503, 0.9993], ["Si", 0.1672, 0.8415, 0.9999], ["Si", 0.9937, 0.9998, 0.0021], ["Si", 0.1642, 0.3343, 0.9995], ["Si", 0.3323, 0.6685, 0.999], ["Si", 0.3327, 0.1716, 0.9999], ["Si", 0.4971, 0.5055, 0.0006], ["Si", 0.6644, 0.8374, 0.9982], ["Si", 0.5014, 0.0109, 0.998], ["Si", 0.6719, 0.3439, 0.0002], ["Si", 0.8364, 0.6701, 0.9996], ["Si", 0.8326, 0.1739, 0.9998], ["C", 0.1682, 0.6731, 0.0132], ["C", 0.3346, 0.0062, 0.0135], ["C", 0.1648, 0.1672, 0.0139], ["C", 0.3303, 0.5025, 0.0144], ["C", 0.4993, 0.8395, 0.0122], ["C", 0.4992, 0.3377, 0.0135], ["C", 0.668, 0.6718, 0.0131], ["C", 0.8289, 0.0026, 0.014], ["C", 0.6657, 0.1729, 0.0138], ["C", 0.8369, 0.506, 0.0145], ["C", 0.9996, 0.8361, 0.0147], ["C", 0.0004, 0.3365, 0.0142], ["Si", 0.1671, 0.6678, 0.0559], ["Si", 0.3339, 0.0011, 0.0562], ["Si", 0.1666, 0.1669, 0.0565], ["Si", 0.3325, 0.5006, 0.0564], ["Si", 0.5, 0.8347, 0.0556], ["Si", 0.4997, 0.3338, 0.0563], ["Si", 0.6671, 0.6679, 0.056], ["Si", 0.8319, 0.0001, 0.0564], ["Si", 0.6663, 0.1675, 0.0561], ["Si", 0.8341, 0.501, 0.0565], ["Si", 0.9998, 0.8332, 0.0568], ["Si", 0.0001, 0.334, 0.0563], ["C", 0.1667, 0.5, 0.0705], ["C", 0.3333, 0.8333, 0.0705], ["C", 0.1667, 1.0, 0.0705], ["C", 0.3333, 0.3333, 0.0705], ["C", 0.5, 0.6667, 0.0705], ["C", 0.5, 0.1667, 0.0705], ["C", 0.6667, 0.5, 0.0705], ["C", 0.8333, 0.8333, 0.0705], ["C", 0.6667, 1.0, 0.0705], ["C", 0.8333, 0.3333, 0.0705], ["C", 0.0, 0.6667, 0.0705], ["C", 0.0, 0.1667, 0.0705], ["Si", 0.1667, 0.5, 0.1129], ["Si", 0.3333, 0.8333, 0.1129], ["Si", 0.1667, 1.0, 0.1129], ["Si", 0.3333, 0.3333, 0.1129], ["Si", 0.5, 0.6667, 0.1129], ["Si", 0.5, 0.1667, 0.1129], ["Si", 0.6667, 0.5, 0.1129], ["Si", 0.8333, 0.8333, 0.1129], ["Si", 0.6667, 1.0, 0.1129], ["Si", 0.8333, 0.3333, 0.1129], ["Si", 0.0, 0.6667, 0.1129], ["Si", 0.0, 0.1667, 0.1129], ["C", 0.1667, 0.6667, 0.1271], ["C", 0.3333, 0.0, 0.1271], ["C", 0.1667, 0.1667, 0.1271], ["C", 0.3333, 0.5, 0.1271], ["C", 0.5, 0.8333, 0.1271], ["C", 0.5, 0.3333, 0.1271], ["C", 0.6667, 0.6667, 0.1271], ["C", 0.8333, 0.0, 0.1271], ["C", 0.6667, 0.1667, 0.1271], ["C", 0.8333, 0.5, 0.1271], ["C", 0.0, 0.8333, 0.1271], ["C", 0.0, 0.3333, 0.1271], ["Si", 0.1667, 0.6667, 0.1694], ["Si", 0.3333, 0.0, 0.1694], ["Si", 0.1667, 0.1667, 0.1694], ["Si", 0.3333, 0.5, 0.1694], ["Si", 0.5, 0.8333, 0.1694], ["Si", 0.5, 0.3333, 0.1694], ["Si", 0.6667, 0.6667, 0.1694], ["Si", 0.8333, 0.0, 0.1694], ["Si", 0.6667, 0.1667, 0.1694], ["Si", 0.8333, 0.5, 0.1694], ["Si", 0.0, 0.8333, 0.1694], ["Si", 0.0, 0.3333, 0.1694], ["C", 1.0, 0.5, 0.1834], ["C", 0.1667, 0.8333, 0.1834], ["C", 0.0, 0.0, 0.1834], ["C", 0.1667, 0.3333, 0.1834], ["C", 0.3333, 0.6667, 0.1834], ["C", 0.3333, 0.1667, 0.1834], ["C", 0.5, 0.5, 0.1834], ["C", 0.6667, 0.8333, 0.1834], ["C", 0.5, 1.0, 0.1834], ["C", 0.6667, 0.3333, 0.1834], ["C", 0.8333, 0.6667, 0.1834], ["C", 0.8333, 0.1667, 0.1834], ["Si", 1.0, 0.5, 0.2259], ["Si", 0.1667, 0.8333, 0.2259], ["Si", 0.0, 0.0, 0.2259], ["Si", 0.1667, 0.3333, 0.2259], ["Si", 0.3333, 0.6667, 0.2259], ["Si", 0.3333, 0.1667, 0.2259], ["Si", 0.5, 0.5, 0.2259], ["Si", 0.6667, 0.8333, 0.2259], ["Si", 0.5, 1.0, 0.2259], ["Si", 0.6667, 0.3333, 0.2259], ["Si", 0.8333, 0.6667, 0.2259], ["Si", 0.8333, 0.1667, 0.2259], ["C", 0.1667, 0.6667, 0.24], ["C", 0.3333, 0.0, 0.24], ["C", 0.1667, 0.1667, 0.24], ["C", 0.3333, 0.5, 0.24], ["C", 0.5, 0.8333, 0.24], ["C", 0.5, 0.3333, 0.24], ["C", 0.6667, 0.6667, 0.24], ["C", 0.8333, 0.0, 0.24], ["C", 0.6667, 0.1667, 0.24], ["C", 0.8333, 0.5, 0.24], ["C", 0.0, 0.8333, 0.24], ["C", 0.0, 0.3333, 0.24], ["H", 0.1667, 0.6667, 0.264], ["H", 0.3333, 0.0, 0.264], ["H", 0.1667, 0.1667, 0.264], ["H", 0.3333, 0.5, 0.264], ["H", 0.5, 0.8333, 0.264], ["H", 0.5, 0.3333, 0.264], ["H", 0.6667, 0.6667, 0.264], ["H", 0.8333, 0.0, 0.264], ["H", 0.6667, 0.1667, 0.264], ["H", 0.8333, 0.5, 0.264], ["H", 0.0, 0.8333, 0.264], ["H", 0.0, 0.3333, 0.264], ["O", 0.011, 0.5108, 0.6521], ["O", 0.3239, 0.3115, 0.7013], ["O", 0.4924, 0.5143, 0.9642], ["Dy", 0.5413, 0.4307, 0.8643], ["Hf", 0.1415, 0.121, 0.6834], ["Dy", 0.9444, 0.3052, 0.6771], ["Hf", 0.6273, 0.1151, 0.8636], ["O", 0.6356, 0.9116, 0.7219], ["O", 0.849, 0.2561, 0.8622], ["O", 0.8445, 0.3016, 0.7206], ["O", 0.2239, 0.6868, 0.9077], ["O", 0.9713, 0.6974, 0.8305], ["O", 0.4143, 0.3637, 0.823], ["O", 0.4409, 0.8837, 0.8646], ["O", 0.0215, 0.1809, 0.7065], ["O", 0.0673, 0.139, 0.9108], ["Dy", 0.0995, 0.6955, 0.6856], ["Dy", 0.6433, 0.826, 0.868], ["O", 0.0079, 0.5084, 0.9634], ["O", 0.3376, 0.6639, 0.9621], ["O", 0.1708, 0.8603, 0.7723], ["Dy", 0.4078, 0.7245, 0.7433], ["O", 0.8462, 0.6744, 0.9626], ["Dy", 0.2811, 0.4673, 0.8105], ["O", 0.3021, 0.4576, 0.7608], ["Dy", 0.5161, 0.2463, 0.678], ["Hf", 0.3204, 0.4927, 0.6799], ["O", 0.6612, 0.2573, 0.7684], ["Dy", 0.5285, 0.8993, 0.6791], ["O", 0.1329, 0.5734, 0.8379], ["Hf", 0.6864, 0.104, 0.7426], ["O", 0.505, 0.1146, 0.8252], ["O", 0.8599, 0.8812, 0.7872], ["O", 0.6614, 0.0156, 0.9002], ["Dy", 0.8965, 0.4849, 0.8554], ["O", 0.8776, 0.5955, 0.8939], ["Hf", 0.4471, 0.409, 0.7401], ["O", 0.8636, 0.1382, 0.7677], ["O", 0.0694, 0.2505, 0.8164], ["Dy", 0.7982, 0.4658, 0.7437], ["O", 0.0127, 0.489, 0.7693], ["O", 0.7969, 0.8368, 0.9047], ["Dy", 0.0327, 0.6681, 0.9329], ["O", 0.4435, 0.6695, 0.836], ["Hf", 0.5324, 0.2817, 0.7987], ["Dy", 0.3419, 0.0061, 0.7402], ["Dy", 0.7029, 0.652, 0.6837], ["O", 0.6586, 0.8147, 0.6539], ["O", 0.6979, 0.4227, 0.8282], ["Dy", 0.3137, 0.4684, 0.9308], ["O", 0.1618, 0.3266, 0.6524], ["O", 0.68, 0.363, 0.964], ["O", 0.4957, 0.0368, 0.6498], ["O", 0.4937, 0.4206, 0.9121], ["Dy", 0.945, 0.818, 0.8724], ["O", 0.6951, 0.3461, 0.6502], ["O", 0.1173, 0.8977, 0.906], ["O", 0.3136, 0.1635, 0.6514], ["O", 0.7002, 0.6632, 0.8541], ["Hf", 0.8805, 0.0559, 0.8078], ["O", 0.3852, 0.2189, 0.7615], ["Hf", 0.2966, 0.6479, 0.87], ["O", 0.8273, 0.1733, 0.9639], ["Dy", 0.0425, 0.2281, 0.8673], ["Dy", 0.7569, 0.6518, 0.807], ["O", 0.6165, 0.4371, 0.7115], ["O", 0.163, 0.8615, 0.963], ["O", 0.0044, 0.0045, 0.6513], ["Dy", 0.0552, 0.3351, 0.7456], ["O", 0.2387, 0.4364, 0.878], ["O", 0.8454, 0.6674, 0.6505], ["O", 0.3284, 0.1681, 0.961], ["Dy", 0.6724, 0.6463, 0.9332], ["Dy", 0.4539, 0.8856, 0.813], ["O", 0.4982, 0.4981, 0.6532], ["O", 0.1747, 0.8401, 0.6507], ["O", 0.5818, 0.2496, 0.8842], ["O", 0.9803, 0.9893, 0.9646], ["O", 0.4971, 0.025, 0.9606], ["Hf", 0.1425, 0.0354, 0.9374], ["O", 0.1694, 0.326, 0.9634], ["O", 0.6617, 0.838, 0.9603], ["O", 0.4983, 0.9546, 0.766], ["Dy", 0.4446, 0.8404, 0.93], ["O", 0.2932, 0.6895, 0.7879], ["O", 0.3157, 0.8063, 0.7117], ["Hf", 0.0873, 0.6659, 0.7943], ["O", 0.1536, 0.9868, 0.7135], ["O", 0.4781, 0.6022, 0.7115], ["Dy", 0.983, 0.8528, 0.7487], ["O", 0.9032, 0.6526, 0.7735], ["O", 0.6844, 0.9915, 0.828], ["Dy", 0.8349, 0.0342, 0.9326], ["O", 0.7996, 0.1324, 0.6503], ["O", 0.1594, 0.4917, 0.7041], ["O", 0.5392, 0.1056, 0.7107], ["O", 0.478, 0.6824, 0.9025], ["O", 0.9235, 0.9971, 0.8499], ["Dy", 0.5302, 0.2446, 0.933], ["O", 0.9063, 0.6834, 0.713], ["O", 0.3431, 0.6662, 0.6536], ["O", 0.6064, 0.4904, 0.7725]]}, "structure_after_r2scan": {"lattice_angstrom": [[9.228, 5.328, 0.0], [-9.228, 5.328, 0.0], [0.0, 0.0, 44.588]], "sites_fractional": [["Si", 0.0015, 0.501, 0.6153], ["Si", 0.1681, 0.8343, 0.6146], ["Si", 0.9983, 0.9966, 0.6146], ["Si", 0.1639, 0.3282, 0.6145], ["Si", 0.3348, 0.6663, 0.616], ["Si", 0.3282, 0.1628, 0.6142], ["Si", 0.5016, 0.4967, 0.6155], ["Si", 0.667, 0.8276, 0.6169], ["Si", 0.4985, 0.0078, 0.614], ["Si", 0.6746, 0.3357, 0.614], ["Si", 0.838, 0.6661, 0.6144], ["Si", 0.8231, 0.1546, 0.6145], ["C", 0.1691, 0.666, 0.6013], ["C", 0.331, 1.0, 0.5997], ["C", 0.1643, 0.1649, 0.6002], ["C", 0.3333, 0.498, 0.602], ["C", 0.5012, 0.8352, 0.6029], ["C", 0.5004, 0.3306, 0.6016], ["C", 0.6668, 0.6632, 0.6014], ["C", 0.8307, 0.9933, 0.6008], ["C", 0.6665, 0.1669, 0.5993], ["C", 0.8378, 0.5013, 0.5999], ["C", 0.0015, 0.8331, 0.6003], ["C", 0.9964, 0.3289, 0.6022], ["Si", 0.1671, 0.6665, 0.5586], ["Si", 0.3327, 0.0, 0.5579], ["Si", 0.166, 0.1661, 0.558], ["Si", 0.3333, 0.4997, 0.5587], ["Si", 0.5003, 0.8338, 0.5591], ["Si", 0.5002, 0.3328, 0.5586], ["Si", 0.6668, 0.6662, 0.5587], ["Si", 0.8324, 0.998, 0.5585], ["Si", 0.6666, 0.1667, 0.5577], ["Si", 0.8344, 0.5003, 0.558], ["Si", 0.0002, 0.8333, 0.5582], ["Si", 0.9989, 0.3323, 0.5588], ["C", 0.1667, 0.5, 0.5441], ["C", 0.3333, 0.8333, 0.5441], ["C", 0.1667, 1.0, 0.5441], ["C", 0.3333, 0.3333, 0.5441], ["C", 0.5, 0.6667, 0.5441], ["C", 0.5, 0.1667, 0.5441], ["C", 0.6667, 0.5, 0.5441], ["C", 0.8333, 0.8333, 0.5441], ["C", 0.6667, 1.0, 0.5441], ["C", 0.8333, 0.3333, 0.5441], ["C", 0.0, 0.6667, 0.5441], ["C", 0.0, 0.1667, 0.5441], ["Si", 0.1667, 0.5, 0.5017], ["Si", 0.3333, 0.8333, 0.5017], ["Si", 0.1667, 1.0, 0.5017], ["Si", 0.3333, 0.3333, 0.5017], ["Si", 0.5, 0.6667, 0.5017], ["Si", 0.5, 0.1667, 0.5017], ["Si", 0.6667, 0.5, 0.5017], ["Si", 0.8333, 0.8333, 0.5017], ["Si", 0.6667, 1.0, 0.5017], ["Si", 0.8333, 0.3333, 0.5017], ["Si", 0.0, 0.6667, 0.5017], ["Si", 0.0, 0.1667, 0.5017], ["C", 0.1667, 0.6667, 0.4875], ["C", 0.3333, 0.0, 0.4875], ["C", 0.1667, 0.1667, 0.4875], ["C", 0.3333, 0.5, 0.4875], ["C", 0.5, 0.8333, 0.4875], ["C", 0.5, 0.3333, 0.4875], ["C", 0.6667, 0.6667, 0.4875], ["C", 0.8333, 0.0, 0.4875], ["C", 0.6667, 0.1667, 0.4875], ["C", 0.8333, 0.5, 0.4875], ["C", 0.0, 0.8333, 0.4875], ["C", 0.0, 0.3333, 0.4875], ["Si", 0.1667, 0.6667, 0.4452], ["Si", 0.3333, 0.0, 0.4452], ["Si", 0.1667, 0.1667, 0.4452], ["Si", 0.3333, 0.5, 0.4452], ["Si", 0.5, 0.8333, 0.4452], ["Si", 0.5, 0.3333, 0.4452], ["Si", 0.6667, 0.6667, 0.4452], ["Si", 0.8333, 0.0, 0.4452], ["Si", 0.6667, 0.1667, 0.4452], ["Si", 0.8333, 0.5, 0.4452], ["Si", 0.0, 0.8333, 0.4452], ["Si", 0.0, 0.3333, 0.4452], ["C", 1.0, 0.5, 0.4312], ["C", 0.1667, 0.8333, 0.4312], ["C", 0.0, 0.0, 0.4312], ["C", 0.1667, 0.3333, 0.4312], ["C", 0.3333, 0.6667, 0.4312], ["C", 0.3333, 0.1667, 0.4312], ["C", 0.5, 0.5, 0.4312], ["C", 0.6667, 0.8333, 0.4312], ["C", 0.5, 1.0, 0.4312], ["C", 0.6667, 0.3333, 0.4312], ["C", 0.8333, 0.6667, 0.4312], ["C", 0.8333, 0.1667, 0.4312], ["Si", 1.0, 0.5, 0.3887], ["Si", 0.1667, 0.8333, 0.3887], ["Si", 0.0, 0.0, 0.3887], ["Si", 0.1667, 0.3333, 0.3887], ["Si", 0.3333, 0.6667, 0.3887], ["Si", 0.3333, 0.1667, 0.3887], ["Si", 0.5, 0.5, 0.3887], ["Si", 0.6667, 0.8333, 0.3887], ["Si", 0.5, 1.0, 0.3887], ["Si", 0.6667, 0.3333, 0.3887], ["Si", 0.8333, 0.6667, 0.3887], ["Si", 0.8333, 0.1667, 0.3887], ["C", 0.1667, 0.6667, 0.3746], ["C", 0.3333, 0.0, 0.3746], ["C", 0.1667, 0.1667, 0.3746], ["C", 0.3333, 0.5, 0.3746], ["C", 0.5, 0.8333, 0.3746], ["C", 0.5, 0.3333, 0.3746], ["C", 0.6667, 0.6667, 0.3746], ["C", 0.8333, 0.0, 0.3746], ["C", 0.6667, 0.1667, 0.3746], ["C", 0.8333, 0.5, 0.3746], ["C", 0.0, 0.8333, 0.3746], ["C", 0.0, 0.3333, 0.3746], ["H", 0.1667, 0.6667, 0.3506], ["H", 0.3333, 0.0, 0.3506], ["H", 0.1667, 0.1667, 0.3506], ["H", 0.3333, 0.5, 0.3506], ["H", 0.5, 0.8333, 0.3506], ["H", 0.5, 0.3333, 0.3506], ["H", 0.6667, 0.6667, 0.3506], ["H", 0.8333, 0.0, 0.3506], ["H", 0.6667, 0.1667, 0.3506], ["H", 0.8333, 0.5, 0.3506], ["H", 0.0, 0.8333, 0.3506], ["H", 0.0, 0.3333, 0.3506], ["Si", 0.0011, 0.5, 0.9994], ["Si", 0.1668, 0.8387, 0.0003], ["Si", 0.9944, 0.998, 0.0022], ["Si", 0.164, 0.3323, 0.9996], ["Si", 0.3318, 0.6653, 0.9992], ["Si", 0.3329, 0.1692, 1.0], ["Si", 0.4971, 0.5035, 0.0006], ["Si", 0.6645, 0.8346, 0.9981], ["Si", 0.5007, 0.0071, 0.9982], ["Si", 0.6711, 0.3416, 0.0002], ["Si", 0.8371, 0.6679, 0.9997], ["Si", 0.8322, 0.1712, 0.9995], ["C", 0.1678, 0.6705, 0.0132], ["C", 0.3346, 0.004, 0.0136], ["C", 0.1651, 0.1655, 0.0138], ["C", 0.3305, 0.5003, 0.0145], ["C", 0.4993, 0.8367, 0.0121], ["C", 0.4991, 0.336, 0.0134], ["C", 0.6682, 0.6696, 0.0129], ["C", 0.8292, 0.0007, 0.0137], ["C", 0.6656, 0.1708, 0.0135], ["C", 0.8364, 0.5035, 0.0145], ["C", 0.9995, 0.8344, 0.0148], ["C", 0.9998, 0.334, 0.0141], ["Si", 0.1669, 0.6672, 0.0559], ["Si", 0.3338, 0.0007, 0.0563], ["Si", 0.1666, 0.1665, 0.0564], ["Si", 0.3323, 0.5, 0.0564], ["Si", 0.5, 0.8342, 0.0556], ["Si", 0.4995, 0.3333, 0.0562], ["Si", 0.6672, 0.6675, 0.0559], ["Si", 0.8319, 0.9997, 0.0563], ["Si", 0.6663, 0.1672, 0.056], ["Si", 0.834, 0.5005, 0.0564], ["Si", 0.9997, 0.8328, 0.0568], ["Si", 0.9999, 0.3335, 0.0562], ["C", 0.1667, 0.5, 0.0705], ["C", 0.3333, 0.8333, 0.0705], ["C", 0.1667, 1.0, 0.0705], ["C", 0.3333, 0.3333, 0.0705], ["C", 0.5, 0.6667, 0.0705], ["C", 0.5, 0.1667, 0.0705], ["C", 0.6667, 0.5, 0.0705], ["C", 0.8333, 0.8333, 0.0705], ["C", 0.6667, 1.0, 0.0705], ["C", 0.8333, 0.3333, 0.0705], ["C", 0.0, 0.6667, 0.0705], ["C", 0.0, 0.1667, 0.0705], ["Si", 0.1667, 0.5, 0.1129], ["Si", 0.3333, 0.8333, 0.1129], ["Si", 0.1667, 1.0, 0.1129], ["Si", 0.3333, 0.3333, 0.1129], ["Si", 0.5, 0.6667, 0.1129], ["Si", 0.5, 0.1667, 0.1129], ["Si", 0.6667, 0.5, 0.1129], ["Si", 0.8333, 0.8333, 0.1129], ["Si", 0.6667, 1.0, 0.1129], ["Si", 0.8333, 0.3333, 0.1129], ["Si", 0.0, 0.6667, 0.1129], ["Si", 0.0, 0.1667, 0.1129], ["C", 0.1667, 0.6667, 0.1271], ["C", 0.3333, 0.0, 0.1271], ["C", 0.1667, 0.1667, 0.1271], ["C", 0.3333, 0.5, 0.1271], ["C", 0.5, 0.8333, 0.1271], ["C", 0.5, 0.3333, 0.1271], ["C", 0.6667, 0.6667, 0.1271], ["C", 0.8333, 0.0, 0.1271], ["C", 0.6667, 0.1667, 0.1271], ["C", 0.8333, 0.5, 0.1271], ["C", 0.0, 0.8333, 0.1271], ["C", 0.0, 0.3333, 0.1271], ["Si", 0.1667, 0.6667, 0.1694], ["Si", 0.3333, 0.0, 0.1694], ["Si", 0.1667, 0.1667, 0.1694], ["Si", 0.3333, 0.5, 0.1694], ["Si", 0.5, 0.8333, 0.1694], ["Si", 0.5, 0.3333, 0.1694], ["Si", 0.6667, 0.6667, 0.1694], ["Si", 0.8333, 0.0, 0.1694], ["Si", 0.6667, 0.1667, 0.1694], ["Si", 0.8333, 0.5, 0.1694], ["Si", 0.0, 0.8333, 0.1694], ["Si", 0.0, 0.3333, 0.1694], ["C", 1.0, 0.5, 0.1834], ["C", 0.1667, 0.8333, 0.1834], ["C", 0.0, 0.0, 0.1834], ["C", 0.1667, 0.3333, 0.1834], ["C", 0.3333, 0.6667, 0.1834], ["C", 0.3333, 0.1667, 0.1834], ["C", 0.5, 0.5, 0.1834], ["C", 0.6667, 0.8333, 0.1834], ["C", 0.5, 1.0, 0.1834], ["C", 0.6667, 0.3333, 0.1834], ["C", 0.8333, 0.6667, 0.1834], ["C", 0.8333, 0.1667, 0.1834], ["Si", 1.0, 0.5, 0.2259], ["Si", 0.1667, 0.8333, 0.2259], ["Si", 0.0, 0.0, 0.2259], ["Si", 0.1667, 0.3333, 0.2259], ["Si", 0.3333, 0.6667, 0.2259], ["Si", 0.3333, 0.1667, 0.2259], ["Si", 0.5, 0.5, 0.2259], ["Si", 0.6667, 0.8333, 0.2259], ["Si", 0.5, 1.0, 0.2259], ["Si", 0.6667, 0.3333, 0.2259], ["Si", 0.8333, 0.6667, 0.2259], ["Si", 0.8333, 0.1667, 0.2259], ["C", 0.1667, 0.6667, 0.24], ["C", 0.3333, 0.0, 0.24], ["C", 0.1667, 0.1667, 0.24], ["C", 0.3333, 0.5, 0.24], ["C", 0.5, 0.8333, 0.24], ["C", 0.5, 0.3333, 0.24], ["C", 0.6667, 0.6667, 0.24], ["C", 0.8333, 0.0, 0.24], ["C", 0.6667, 0.1667, 0.24], ["C", 0.8333, 0.5, 0.24], ["C", 0.0, 0.8333, 0.24], ["C", 0.0, 0.3333, 0.24], ["H", 0.1667, 0.6667, 0.264], ["H", 0.3333, 0.0, 0.264], ["H", 0.1667, 0.1667, 0.264], ["H", 0.3333, 0.5, 0.264], ["H", 0.5, 0.8333, 0.264], ["H", 0.5, 0.3333, 0.264], ["H", 0.6667, 0.6667, 0.264], ["H", 0.8333, 0.0, 0.264], ["H", 0.6667, 0.1667, 0.264], ["H", 0.8333, 0.5, 0.264], ["H", 0.0, 0.8333, 0.264], ["H", 0.0, 0.3333, 0.264], ["O", 0.0119, 0.5056, 0.6525], ["O", 0.3249, 0.3024, 0.7015], ["O", 0.4929, 0.5133, 0.9641], ["Dy", 0.5441, 0.4212, 0.8646], ["Hf", 0.143, 0.1123, 0.6833], ["Dy", 0.9496, 0.2996, 0.6773], ["Hf", 0.6286, 0.1045, 0.8637], ["O", 0.634, 0.8996, 0.7219], ["O", 0.8511, 0.2456, 0.8627], ["O", 0.8478, 0.2919, 0.721], ["O", 0.2286, 0.6782, 0.908], ["O", 0.9716, 0.6852, 0.8307], ["O", 0.4167, 0.3543, 0.8233], ["O", 0.443, 0.8753, 0.8647], ["O", 0.0234, 0.1719, 0.7065], ["O", 0.0684, 0.1304, 0.9108], ["Dy", 0.0967, 0.69, 0.6849], ["Dy", 0.648, 0.8175, 0.8679], ["O", 0.0068, 0.5025, 0.9634], ["O", 0.3363, 0.6575, 0.9622], ["O", 0.173, 0.8489, 0.7722], ["Dy", 0.4065, 0.7144, 0.7428], ["O", 0.8496, 0.6718, 0.9626], ["Dy", 0.2822, 0.4574, 0.8108], ["O", 0.3037, 0.4458, 0.7614], ["Dy", 0.516, 0.2366, 0.6778], ["Hf", 0.3225, 0.4864, 0.6797], ["O", 0.664, 0.2464, 0.7689], ["Dy", 0.527, 0.8917, 0.6789], ["O", 0.1355, 0.5637, 0.8385], ["Hf", 0.688, 0.093, 0.7425], ["O", 0.5043, 0.1038, 0.8253], ["O", 0.8629, 0.8701, 0.788], ["O", 0.6623, 0.0053, 0.9001], ["Dy", 0.8984, 0.4749, 0.8561], ["O", 0.8806, 0.5867, 0.8945], ["Hf", 0.4482, 0.3985, 0.74], ["O", 0.8653, 0.1257, 0.7676], ["O", 0.0718, 0.2392, 0.8168], ["Dy", 0.7977, 0.4547, 0.7435], ["O", 0.0126, 0.4755, 0.7702], ["O", 0.7991, 0.827, 0.9049], ["Dy", 0.0379, 0.6639, 0.9332], ["O", 0.4474, 0.6627, 0.8358], ["Hf", 0.5346, 0.2719, 0.7988], ["Dy", 0.3437, 0.9963, 0.7399], ["Dy", 0.7004, 0.6428, 0.6835], ["O", 0.6578, 0.8095, 0.6541], ["O", 0.7012, 0.4131, 0.8282], ["Dy", 0.3161, 0.4604, 0.9311], ["O", 0.1627, 0.3223, 0.6527], ["O", 0.6774, 0.3608, 0.9637], ["O", 0.4959, 0.0331, 0.6502], ["O", 0.495, 0.409, 0.9124], ["Dy", 0.9475, 0.8081, 0.8725], ["O", 0.6926, 0.3451, 0.6503], ["O", 0.1191, 0.8912, 0.9062], ["O", 0.3146, 0.1605, 0.6513], ["O", 0.7028, 0.6519, 0.8547], ["Hf", 0.8823, 0.0453, 0.8079], ["O", 0.3882, 0.2086, 0.7616], ["Hf", 0.3013, 0.6391, 0.8704], ["O", 0.8258, 0.1668, 0.9635], ["Dy", 0.044, 0.2186, 0.8672], ["Dy", 0.7591, 0.64, 0.8072], ["O", 0.617, 0.4268, 0.7116], ["O", 0.1626, 0.8575, 0.9633], ["O", 0.0049, 0.0025, 0.6513], ["Dy", 0.0571, 0.3243, 0.7457], ["O", 0.2423, 0.4268, 0.878], ["O", 0.8475, 0.6657, 0.6507], ["O", 0.3299, 0.1647, 0.9609], ["Dy", 0.6745, 0.634, 0.9331], ["Dy", 0.4548, 0.8756, 0.8132], ["O", 0.499, 0.494, 0.6533], ["O", 0.1752, 0.8379, 0.6509], ["O", 0.5865, 0.2417, 0.8842], ["O", 0.9821, 0.9864, 0.9646], ["O", 0.4961, 0.0179, 0.9606], ["Hf", 0.1439, 0.0276, 0.9379], ["O", 0.1688, 0.3231, 0.9635], ["O", 0.6612, 0.833, 0.9599], ["O", 0.4989, 0.9433, 0.7658], ["Dy", 0.4512, 0.8321, 0.9308], ["O", 0.294, 0.6778, 0.7878], ["O", 0.315, 0.7977, 0.7113], ["Hf", 0.0886, 0.6533, 0.7945], ["O", 0.1548, 0.9778, 0.7137], ["O", 0.4792, 0.5926, 0.7118], ["Dy", 0.9852, 0.8416, 0.7491], ["O", 0.9059, 0.6411, 0.7738], ["O", 0.686, 0.9816, 0.8274], ["Dy", 0.8368, 0.027, 0.9326], ["O", 0.7998, 0.1312, 0.6505], ["O", 0.1632, 0.4829, 0.7051], ["O", 0.542, 0.0966, 0.7108], ["O", 0.4828, 0.6745, 0.9024], ["O", 0.9222, 0.9852, 0.8502], ["Dy", 0.5318, 0.2316, 0.9332], ["O", 0.9037, 0.6742, 0.7135], ["O", 0.3426, 0.6611, 0.6541], ["O", 0.6101, 0.4804, 0.7723]]}, "definitions": "The barrier for holes is the channel's valence edge less the insulator's, and that for electrons is the insulator's conduction edge less the channel's. By our own rule, the glass's valence edge passes over one filled level for every 20 anions, which in oxides usually puts it 0.2 to 0.7 eV under the highest, and with nitrogen can put it further. Its conduction edge passes over up to as many empty levels that are spread over fewer than ten atoms.", "run_times": ["r²SCAN and HSE06 on the channel's crystal in our DFT code (8 atoms): 8 s on 16 vCPUs (Intel Xeon).", "melt, quench and vibrations of the glass with PET-MAD, 6 runs (98 atoms): 1,525 to 2,389 s each on 4 vCPUs (AMD EPYC).", "r²SCAN relaxation of the glass in our DFT code, 6 runs (98 atoms): 122 to 829 s each on 16 vCPUs (AMD EPYC).", "levels of the glass in our DFT code, once with HSE06 and twice with dielectric-dependent PBE0, 6 runs (98 atoms): 315 to 816 s each on 16 vCPUs (AMD EPYC, Intel Xeon).", "melt and quench of the insulator on the channel with PET-MAD, 10 runs (270 atoms): 960 to 3,672 s each on 16 vCPUs (AMD EPYC).", "r²SCAN relaxation of the stack in our DFT code, 10 runs (366 atoms): 210 to 663 s each on 16 vCPUs (AMD EPYC, Intel Xeon)."]}